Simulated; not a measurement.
{"formula": "SrLaGaO4", "space_group": "I4mm", "property": "point defect", "of": {"defect": "Mg on La's site"}, "method": {"name": "HSE06 supercell at one k-point, with the atoms held where r²SCAN left them after a search in PBEsol, and corrected for its size", "program": "VASP 6.6.1, with our DFT code for the band gap and the permittivities, and pydefect 0.10.1 for the correction", "known_error": "Only two deep acceptors' levels were checked, which were 0.06 and 0.13 eV deeper than measured; it binds localised holes less deeply than our study in r²SCAN, by up to 2 eV in the widest gaps."}, "notes": ["Charges from +1 to −1 were calculated, in a supercell of 63 atoms whose images lie 10.3 Å apart. There, at one mean-value k-point, away from Γ, VASP relaxed nine defect structures with PBEsol, and then, with r²SCAN, the best at each charge that the defect held. A relaxation stops, often at its first step in the second functional, once it is predicted to gain under 4 meV more in the first or 8 meV in the second, and that gain is counted. One that runs out of steps may have up to 50 meV left. The size correction (after Kumagai and Oba) uses a static permittivity of 21 to 29 by axis.", "This Mg has no valence electron left to give once the defect's charge is −1, so at +1 the further holes are on the host's atoms. Only the nearest neighbours are listed, so longer bonds may be left out.", "The remaining notes are on the crystal's structure and ground state.", "The gap in r²SCAN is typically 20 to 30% too narrow, by our tests."], "caution": "Some of these results are doubtful; see the notes after them.", "structure": {"cell": {"a": 3.849, "c": 12.575}, "sites": [["Sr", "2a", 0, 0, 0], ["La", "2a", 0, 0, 0.2836], ["Ga", "2a", 0, 0, 0.6353], ["O", "2a", 0, 0, 0.4739], ["O", "2a", 0, 0, 0.8068], ["O", "4b", 0, 0.5, 0.147]], "relaxed_in": "r²SCAN", "starting_structure": "a calculated one from the Materials Project"}, "values": {"host_band_gap_eV": 4.79, "stable_charges": [1, 0, -1], "further_charges_may_be_stable": true, "transition_levels": [{"charges": "+1/0", "above_valence_band_eV": 0.18, "below_conduction_band_eV": 4.61}, {"charges": "0/-1", "above_valence_band_eV": 1.3, "below_conduction_band_eV": 3.48}]}, "ground_state": {"method": "r²SCAN", "program": "our DFT code", "energy_above_hull_meV_per_atom": 0, "magnetic_order": "none"}, "notes_on_the_results": {"notes": ["VASP then ran HSE06 on three of the defect's structures and on the perfect cell, with the atoms held. Those are the states that were stable in r²SCAN or might become so, and the hybrid hasn't tested any other charge. The valence-band top is the perfect cell's highest level, moved by r²SCAN's step from its k-point to the true top, and the gap of 4.8 eV is HSE06's by our DFT code.", "As the Fermi level rises through the gap, the defect's charge goes from +1 to 0, then −1. (+1/0) lies 0.18 eV above the valence-band top and 4.61 eV below the conduction-band bottom. (0/−1) lies 1.30 eV above the valence-band top and 3.48 eV below the conduction-band bottom.", "Counting from the valence-band top, the study from r²SCAN's energies, in the same gap, has (0/−1) at 1.58 eV. That study's energy at a charge of 0 isn't plain r²SCAN's, whose self-interaction tends to spread a carrier. The trapped hole's energy is taken from its orbital, as calculated in the same structure without that carrier.", "At a charge of −1, it has 5 O at 2.19 to 2.28 Å, where La had 9 O at 2.39 to 2.74 Å (of which 4 O are now 3.14 Å away). At a charge of 0, with one unpaired electron and 88% of the atoms' spin on one O, it has 5 O at 2.03 to 2.13 Å, where La had 9 O at 2.39 to 2.74 Å (of which 4 O are now 3.11 to 3.16 Å away), and lies 0.5 Å off the site, and one O atom has moved 0.8 Å towards the defect's site. At a charge of +1, it has 4 O at 2.03 Å, where La had 9 O at 2.39 to 2.74 Å (of which 5 O are now 3.11 to 3.62 Å away), and lies 0.7 Å off the site, and one O atom has moved 0.9 Å off its site, and two O have formed a bond of 1.56 Å.", "At a charge of +1, HSE06 leaves a force of 0.8 eV/Å, net of any in the perfect cell, on an atom, so that state might gain up to some tenths of an eV by relaxing. With self-interaction taken out, the study in r²SCAN traps a hole 1.58 eV from the valence-band top, at a charge of 0. Methods can differ by half an eV or more on such a carrier, even on one structure.", "Much of the conduction-band bottom lies on La, whose 4f levels r²SCAN misplaces, so the defect's levels are less sure than usual.", "No starting structure put a second hole into the first one's distortion, so a state with two may lie lower than any here, which would deepen its level or add one.", "In the study in r²SCAN, the last hole at a charge of +1 is bound hardly more deeply, if at all, than one that traps itself in the perfect crystal, which gains 0.59 eV with its self-interaction avoided. So it may belong or pass to the host, and that charge may not be stable. HSE06 often makes so wide a gap too narrow, by a few tenths of an eV or, in the widest, by over 2 eV, so levels may lie further from one edge or both than is given, and one just inside the true gap may be missed."]}, "run_times": {"this_property": ["Our DFT code, r²SCAN single point (7 atoms, 100 k-points): 5 s on 4 vCPUs (Intel Xeon).", "Our DFT code, HSE06 single point with band energies (7 atoms, 75 k-points, bands at 4 k-points): 23 s on 16 vCPUs (Intel Xeon).", "Our DFT code, r²SCAN single point with band energies (7 atoms, 243 k-points, bands at 4 k-points): 5 s on 4 vCPUs (Intel Xeon).", "Our DFT code, r²SCAN DFPT Γ-point phonons, permittivity and Born charges with their ground state (7 atoms, 100 k-points, further k-points of its own for the field's response): 29 s on 4 vCPUs (AMD EPYC).", "pydefect, finite-size charge corrections, 16 runs: 2 to 3 s each on 4 vCPUs, summing to 41 s.", "Its runs, timed or not, include those on the perfect crystal, and the semilocal search for the defect's structures."]}}